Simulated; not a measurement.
{"formula": "Mg14CoVO16", "space_group": "P4/mmm", "property": "orbital make-up of the electronic states", "method": {"name": "r²SCAN+U (U = 2.3 eV on Co and 1 eV on V), with Löwdin's projections of the states", "program": "our DFT code", "known_error": "In our tests on eleven compounds of Cr to Ni, VASP's U, which acts on other orbitals than our DFT code's, gave the d states 1 to 9 points more of the valence edge, in one made the lowest empty state another band's, and moved the d states' centre up by up to 0.4 eV and the anion's p down by up to 0.6 in the five where those were compared, while another choice of orbitals often changes a share by 10 to 60% of itself."}, "notes": ["Our DFT code projects the states on free atoms' orbitals, made orthogonal by Löwdin's method, and our own script averages over energy, so counts and shares are approximate.", "A shell's centre is the mean energy of the middle 80% of its filled states, over all its element's atoms, and its marks are the means around their 10% and 90% points. Its count includes its share of the bonds, so a formally empty shell has one too.", "What a shell has below the lowest energy that is counted, as in the 2s bands of N, O and F, is left out, so its count can be short.", "Energies are from the valence-band top, and states are counted down to −12 eV. A shell may have gaps between its marks, so its centre is a mean and needn't be a level. Weight in a distant band can pull a mark far out, and the centre too.", "The U lowers the filled states of the shell that it acts on and raises the empty ones, so these figures depend on its size.", "The shares of the highest filled and the lowest empty state are means over any states that are degenerate with them. Those within 0.3 eV can differ, since a flatter band nearby can outweigh that state.", "The rest of the states lies in shells that aren't named, such as most elements' outer s, or in no orbital, as between the atoms. Most metals' empty p shells aren't projected on, so their neighbours' counts and shares take in part of that weight.", "The remaining notes are on the crystal's structure and ground state.", "In our tests on oxides, the gap in r²SCAN with a U missed measured ones by 0.5 eV on average, and was about as often too wide as too narrow.", "r²SCAN+U can choose the wrong magnetic order, or give one to a crystal that really has none."], "caution": "The crystal's structure or ground state is in some doubt; see the notes after the results.", "structure": {"cell": {"a": 8.435, "c": 4.219}, "sites": [["Mg", "2e", 0, 0.5, 0.5], ["Mg", "4k", 0.2494, 0.2494, 0.5], ["Mg", "4l", 0.2498, 0, 0], ["Mg", "4n", 0.249, 0.5, 0], ["Co", "1b", 0, 0, 0.5], ["V", "1d", 0.5, 0.5, 0.5], ["O", "1a", 0, 0, 0], ["O", "1c", 0.5, 0.5, 0], ["O", "2f", 0, 0.5, 0], ["O", "4j", 0.2499, 0.2499, 0], ["O", "4m", 0.2525, 0, 0.5], ["O", "4o", 0.2453, 0.5, 0.5]], "relaxed_in": "r²SCAN+U (U = 2.3 eV on Co and 1 eV on V)", "starting_structure": "a calculated one from the Materials Project"}, "values": {"filled_shells": {"Co 3d": {"electrons_per_atom": 7.2, "centre_eV": -4.6, "lower_mark_eV": -7.3, "upper_mark_eV": -2.3}, "V 3d": {"electrons_per_atom": 3.6, "centre_eV": -1.09, "lower_mark_eV": -5.9, "upper_mark_eV": 0.0}, "O 2p": {"electrons_per_atom": 5.5, "centre_eV": -4.98, "lower_mark_eV": -6.9, "upper_mark_eV": -3.6}}, "shares_within_0.3_eV_of_the_valence_band_top_percent": {"V 3d": 86, "O 2p": 12, "the rest": 2}, "shares_within_0.3_eV_of_the_conduction_band_bottom_percent": {"Co 3d": 93, "O 2p": 5, "the rest": 2}, "shares_of_the_highest_filled_state_percent": {"V 3d": 86, "O 2p": 13, "the rest": 2}, "shares_of_the_lowest_empty_state_percent": {"Co 3d": 93, "O 2p": 4, "the rest": 2}}, "ground_state": {"method": "r²SCAN+U", "program": "our DFT code", "energy_above_hull_meV_per_atom": 35, "magnetic_order": "antiferromagnetic"}, "notes_on_the_results": {"notes": ["The remaining notes are on the crystal's structure and ground state.", "The lowest calculated mixture of competing phases rests on the fitted energy of Co, with which that metal's compounds are usually off by 0.1 eV for each of its atoms, and seldom by over 0.3. Alloys and other metal-rich compounds of Co are left out in r²SCAN+U, and one of them might lower the mixture.", "The electrons with a U may settle in several states, and this is the lowest that a search found in this cell."]}, "run_times": {"this_property": ["Our DFT code, r²SCAN+U single point with density of states (64 atoms, 3×3×3 k-mesh, 7×7×7 k-mesh for the density of states, spin-polarised): 3.9 min on 16 vCPUs (AMD EPYC)."]}}